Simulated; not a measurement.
{"subject": "AlAs with Si on 1.56% of the Al sites (3.4×10²⁰ cm⁻³)", "series": ["Dopants on 1.56% of the Al sites of AlAs (3.4×10²⁰ cm⁻³)", "Si on Al in AlAs"], "host": {"name": "AlAs", "space_group": "F-43m", "conventional_vectors_ang": {"a": [5.679, 0.0, 0.0], "b": [0.0, 0.0, 5.679], "c": [0.0, -5.679, 0.0]}, "about": "Its lattice was relaxed beforehand in our DFT code, with r²SCAN.", "conduction_edge_at": "X", "valence_edge_at": "Γ"}, "cell": {"about": "One neutral dopant in a periodic cell with the undoped lattice, so the dopants form an ordered array, all of them substitutional, with no pairs, clusters or compensating defects. It doesn't show whether so much can be dissolved, or how much of it would be active in a real sample. In particular, one neutral dopant can't form a negative DX centre by taking another's electron.", "formula": "Al63As64Si", "nearest_dopants_apart_ang": 16.1, "vectors_ang": [[0.0, 11.357, 11.357], [11.357, 0.0, 11.357], [11.357, 11.357, 0.0]]}, "structure": {"method": "r²SCAN in VASP 6.6.1 (our patched build), on a k-mesh of 3×3×3, through Γ, with our own optimiser. PBEsol first relaxed 6 starts with no symmetry in a cell of 64 atoms: the dopant on its site, with its neighbours moved out or in, with a bond broken in either of two ways, and shaken. r²SCAN then relaxed the lowest few there, each with the symmetry that it nearly had, and the best once more with no symmetry and a bond stretched. The lowest, and up to three others that might be lower at this concentration, were then relaxed in this cell. A form with less symmetry is taken only if it's lower by about 0.03 eV. In r²SCAN, a dopant whose valence differs from the replaced atom's began with a moment, and unless one is given lost it, or was lower without it. A hybrid's own relaxation, which wasn't run, might trap a carrier that this leaves free.", "site": "Al site, beside 4 As", "point_group": "-43m", "keeps_the_site's_symmetry": true, "dopant's_move_ang": 0.0, "bonds_ang": ["As 2.407", "As 2.407", "As 2.407", "As 2.407"], "the_replaced_atom's_bonds_ang": ["As 2.459", "As 2.459", "As 2.459", "As 2.459"], "atoms_near_the_dopant_ang": ["Si 0.000 0.000 0.000", "As 1.390 -1.390 -1.390", "As 1.390 1.390 1.390", "As -1.390 -1.390 1.390", "As -1.390 1.390 -1.390", "Al 2.842 2.842 -0.025", "Al -2.842 -2.842 -0.025", "Al 2.842 -0.025 2.842", "Al 0.025 -2.842 2.842", "Al -2.842 -0.025 -2.842", "Al 0.025 2.842 -2.842", "Al -0.025 2.842 2.842", "Al -2.842 0.025 2.842", "Al -2.842 2.842 0.025", "Al -0.025 -2.842 -2.842", "Al 2.842 0.025 -2.842", "Al 2.842 -2.842 0.025"]}, "lattice_strain": {"method": "r²SCAN in VASP 6.6.1 (our patched build): the doped cell's stress, less the undoped cell's and corrected for the plane waves' cutoff and the forces left on its atoms, over the host's stiffness. This is the strain that would free the cell, to first order, averaged over the dopant's orientations. It includes the free carriers' own effect. The bands below are at the undoped lattice, and the gap's further change is the undoped host's under this strain, in r²SCAN.", "known_error": "Against measured lattices, for 17 dopants in Si, Ge, diamond, GaAs, GaSb and two oxides, the median error in the strain over the dopants' density was 0.25 Å³, or 9%, with every sign right, which passed our check. In those oxides, Nb's in SrTiO₃ was 1% too large, and Sn's in In₂O₃ 37% too small. It has no layered host.", "mean_linear_strain_percent": -0.068, "linear_strain_over_the_dopants'_density_ang3": -1.99, "gap's_further_change_eV": -0.003}, "bands": {"method": "Each method is a self-consistent run in VASP 6.6.1 (our patched build) on the structure above, with a Gaussian smearing of 0.08 eV and no spin–orbit coupling. Our own script unfolds its orbitals by projecting them on the host's Bloch states. A doped cell's band edge is where most of the weight of the host's edge state has gone, so the dopant's own states may lie in the gap beyond it. Where the dopant splits degenerate states, an edge or valley is the mean of those that fold onto one k-point of the cell. Changes are from the same cell with no dopant, and an edge's own shift is against the mean potential at the cores of the host's atoms beyond the dopant's neighbours. A share on an atom is that of the weight within all the atoms' spheres. Carriers count as free where over half of their orbital (or 35%, if that gives a whole number of them) lies on the host's few states nearest the edge, or nearly all on its nearest dozen, and the edge itself holds some. Two filled orbitals that share one such state evenly count as one. The plane waves reach 330 eV, with the PAW files Al_GW, As_GW and Si_GW. The undoped host's Fermi surface for that many carriers comes from fine k-meshes of its primitive cell, in the same method, at 0 K, and gives the rigid bands' values. The unfolded band's shift and slope at 2 pairs of k-points then give the values with the dopant, and those with the same carriers in a uniform background in its place. Those points lie away from the array's Bragg planes, on HSE06's surface for the nearest of 0.5, 1, 2 or 3 carriers in the cell. An ordered array also slows an orbital just by mixing in the host's states that it folds nearby, as a random alloy wouldn't. So the slope is divided by that which the same mixture of up to 14 of the nearest would have in the rigid bands. The Fermi level and the edges keep the array's repulsion between those states, except among nearly level ones, whose mean is taken. The optical mass is ne²/ε₀ωp², with ωp unscreened, so a measured plasma edge lies lower by about √ε∞. It has no enhancement by phonons. None of these functionals has the carriers' dynamical screening, which narrows a real doped crystal's gap, and only the hybrid has part of their exchange.", "known_error": "The masses missed our check against measured plasma energies: for 10 pairs of host and dopant, HSE06's median error was 32%, and the meta-GGAs' 19 to 34%. In HSE06, Mo in In₂O₃ got no mass, and counts as a miss. P in Ge was within 1%, Sn in In₂O₃ about 10% too light, C in GaAs 45% too heavy, and Nb in SrTiO₃ 65% too light. Two labs' masses for Al in ZnO themselves differ by a factor of 1.8. The rise of the absorption edge, or of the Fermi level over the valence edge, missed our check: for 10 donors in oxides and GaN, HSE06's was always above the measured one, by a median of 0.24 eV, or 82%, and the meta-GGAs' by 0.23 to 0.29 eV. It had the right order in 39 of the 41 pairs of one lab's samples that differ by over 0.05 eV. The gap's narrowing by carriers missed our check: for Si in β-Ga₂O₃ and Zn in GaAs, HSE06 gave only about 12% of that inferred from measurements, and the meta-GGAs about 5%. In our tests on F in ZnO and Al in Si, a cutoff of 620 eV with finer grids moved the meta-GGAs' change of gap, Fermi level and mass by at most 1%. For Al in 54 atoms of Si, a finer k-mesh moved HSE06's by 3%, 1% and under 1%. The array's shape matters. For 147 dopants in two shapes of cell, scaled to one concentration, r²SCAN's change of gap differed by a median of 0.012 eV (28% of it), and for one in ten by over 0.04 eV, or more than its own size. Between two shapes of cell, for 120 donors and acceptors in r²SCAN, the dopant's effect on the Fermi level differed by a median of 0.006 eV (2% of its depth), and for one in ten by over 0.04 eV (9%). Its effect on the mass differed by under 4% of the mass for nine in ten.", "HSE06, a screened hybrid": {"k_mesh": "2×2×2, through Γ", "spin": "It was run without spin.", "outcome": "Each dopant gives 1 free electron to the host's conduction band, or 3.4×10²⁰ cm⁻³.", "undoped_gap_eV": 2.086, "gap_change_eV": -0.033, "conduction_edge": {"shift_eV": -0.046, "weight_kept_percent": 99, "on_the_dopant_percent": 2.6}, "valence_edge": {"shift_eV": -0.013, "weight_kept_percent": 99, "on_the_dopant_percent": 0.2}, "free_electrons": {"with_the_dopant": {"fermi_level_above_the_conduction_edge_eV": 0.21, "fermi_level_above_the_valence_edge_eV": 2.264, "optical_mass_in_electron_masses": 0.375, "unscreened_plasma_energy_eV": 1.12}, "undoped_in_a_uniform_background": {"gap_change_eV": -0.023, "fermi_level_above_the_conduction_edge_eV": 0.228, "optical_mass_in_electron_masses": 0.361, "unscreened_plasma_energy_eV": 1.14}, "undoped_with_rigid_bands": {"fermi_level_above_the_conduction_edge_eV": 0.224, "optical_mass_in_electron_masses": 0.364, "unscreened_plasma_energy_eV": 1.14, "states_at_the_fermi_level_per_eV_cm3": 2.5e+21}}, "band_at_the_fermi_surface": {"slope_over_the_undoped_band's": 0.97, "at_each_pair_of_k_points": [0.97, 0.97], "with_only_the_seven_nearest_put_down_to_the_array": 0.97, "with_the_array's_own_slowing": 0.95, "weight_kept_percent": 94, "on_the_dopant_percent": 5.1, "mostly_in_its_shell": "p", "on_the_replaced_atom_when_undoped_percent": 0.9}}, "r²SCAN, a meta-GGA": {"k_mesh": "5×5×5, through Γ", "spin": "It was started with a moment, and lost it.", "outcome": "Each dopant gives 1 free electron to the host's conduction band, or 3.4×10²⁰ cm⁻³.", "undoped_gap_eV": 1.808, "gap_change_eV": -0.023, "conduction_edge": {"shift_eV": -0.036, "weight_kept_percent": 98, "on_the_dopant_percent": 3.0}, "valence_edge": {"shift_eV": -0.013, "weight_kept_percent": 99, "on_the_dopant_percent": 0.1}, "free_electrons": {"with_the_dopant": {"fermi_level_above_the_conduction_edge_eV": 0.198, "fermi_level_above_the_valence_edge_eV": 1.983, "optical_mass_in_electron_masses": 0.393, "unscreened_plasma_energy_eV": 1.09}, "undoped_in_a_uniform_background": {"gap_change_eV": -0.005, "fermi_level_above_the_conduction_edge_eV": 0.219, "optical_mass_in_electron_masses": 0.374, "unscreened_plasma_energy_eV": 1.12}, "undoped_with_rigid_bands": {"fermi_level_above_the_conduction_edge_eV": 0.218, "optical_mass_in_electron_masses": 0.375, "unscreened_plasma_energy_eV": 1.12, "states_at_the_fermi_level_per_eV_cm3": 2.6e+21}, "rigid_bands'_change_with_spin_orbit_coupling": {"fermi_level's_depth_eV": 0.0, "optical_mass_percent": 0}}, "band_at_the_fermi_surface": {"slope_over_the_undoped_band's": 0.95, "at_each_pair_of_k_points": [0.95, 0.96], "with_only_the_seven_nearest_put_down_to_the_array": 0.95, "with_the_array's_own_slowing": 0.93, "weight_kept_percent": 91, "on_the_dopant_percent": 6.4, "mostly_in_its_shell": "p", "on_the_replaced_atom_when_undoped_percent": 0.9}}, "TASK, a meta-GGA made for band gaps": {"k_mesh": "5×5×5, through Γ", "spin": "It was started with a moment, and lost it.", "outcome": "Each dopant gives 1 free electron to the host's conduction band, or 3.4×10²⁰ cm⁻³.", "undoped_gap_eV": 2.451, "gap_change_eV": -0.047, "conduction_edge": {"shift_eV": -0.06, "weight_kept_percent": 98, "on_the_dopant_percent": 3.5}, "valence_edge": {"shift_eV": -0.013, "weight_kept_percent": 99, "on_the_dopant_percent": 0.1}, "free_electrons": {"with_the_dopant": {"fermi_level_above_the_conduction_edge_eV": 0.206, "fermi_level_above_the_valence_edge_eV": 2.61, "optical_mass_in_electron_masses": 0.386, "unscreened_plasma_energy_eV": 1.1}, "undoped_in_a_uniform_background": {"gap_change_eV": -0.028, "fermi_level_above_the_conduction_edge_eV": 0.233, "optical_mass_in_electron_masses": 0.357, "unscreened_plasma_energy_eV": 1.15}, "undoped_with_rigid_bands": {"fermi_level_above_the_conduction_edge_eV": 0.231, "optical_mass_in_electron_masses": 0.36, "unscreened_plasma_energy_eV": 1.14, "states_at_the_fermi_level_per_eV_cm3": 2.4e+21}}, "band_at_the_fermi_surface": {"slope_over_the_undoped_band's": 0.93, "at_each_pair_of_k_points": [0.93, 0.94], "with_only_the_seven_nearest_put_down_to_the_array": 0.93, "with_the_array's_own_slowing": 0.9, "weight_kept_percent": 88, "on_the_dopant_percent": 8.4, "mostly_in_its_shell": "s", "on_the_replaced_atom_when_undoped_percent": 0.9}}, "LAK, a meta-GGA made for gaps and bonding": {"k_mesh": "5×5×5, through Γ", "spin": "It was started with a moment, and lost it.", "outcome": "Each dopant gives 1 free electron to the host's conduction band, or 3.4×10²⁰ cm⁻³.", "undoped_gap_eV": 2.168, "gap_change_eV": -0.024, "conduction_edge": {"shift_eV": -0.038, "weight_kept_percent": 97, "on_the_dopant_percent": 3.5}, "valence_edge": {"shift_eV": -0.014, "weight_kept_percent": 99, "on_the_dopant_percent": 0.1}, "free_electrons": {"with_the_dopant": {"fermi_level_above_the_conduction_edge_eV": 0.172, "fermi_level_above_the_valence_edge_eV": 2.316, "optical_mass_in_electron_masses": 0.427, "unscreened_plasma_energy_eV": 1.05}, "undoped_in_a_uniform_background": {"gap_change_eV": 0.0, "fermi_level_above_the_conduction_edge_eV": 0.198, "optical_mass_in_electron_masses": 0.402, "unscreened_plasma_energy_eV": 1.08}, "undoped_with_rigid_bands": {"fermi_level_above_the_conduction_edge_eV": 0.198, "optical_mass_in_electron_masses": 0.402, "unscreened_plasma_energy_eV": 1.08, "states_at_the_fermi_level_per_eV_cm3": 2.8e+21}}, "band_at_the_fermi_surface": {"slope_over_the_undoped_band's": 0.94, "at_each_pair_of_k_points": [0.94, 0.94], "with_only_the_seven_nearest_put_down_to_the_array": 0.93, "with_the_array's_own_slowing": 0.91, "weight_kept_percent": 88, "on_the_dopant_percent": 7.5, "mostly_in_its_shell": "s", "on_the_replaced_atom_when_undoped_percent": 0.9}}, "agreement": "The methods agree on the number of free carriers. At the undoped lattice the gap narrows in HSE06, r²SCAN, TASK and LAK. Against the rigid bands', the optical mass changes by no more than 8% in HSE06, r²SCAN, TASK and LAK."}, "run_times": ["PBEsol relaxation of a doped cell in VASP, 6 runs (64 atoms): 185 to 432 s each on 8 vCPUs (AMD EPYC, Intel Xeon).", "r²SCAN relaxation of a doped cell in VASP (64 atoms): 484 s on 16 vCPUs (AMD EPYC).", "r²SCAN relaxation of a doped cell in VASP, 3 runs (64 to 128 atoms): 551 to 1,001 s each on 32 vCPUs (AMD EPYC, Intel Xeon).", "r²SCAN bands of the doped cell in VASP, 2 runs (128 atoms): 1,968 to 4,198 s each on 32 vCPUs (AMD EPYC, Intel Xeon).", "r²SCAN stress of the doped cell in VASP (128 atoms): 5,058 s on 32 vCPUs (AMD EPYC).", "r²SCAN stress of the undoped cell in VASP (128 atoms): 2,025 s on 32 vCPUs (Intel Xeon).", "r²SCAN bands of the undoped cell in VASP (128 atoms): 1,051 s on 32 vCPUs (AMD EPYC).", "r²SCAN bands of the undoped cell with carriers in a uniform background in VASP (128 atoms): 1,891 s on 32 vCPUs (AMD EPYC).", "TASK bands of the doped cell in VASP (128 atoms): 3,603 s on 32 vCPUs (AMD EPYC).", "TASK bands of the undoped cell in VASP (128 atoms): 1,550 s on 32 vCPUs (AMD EPYC).", "TASK bands of the undoped cell with carriers in a uniform background in VASP (128 atoms): 829 s on 32 vCPUs (AMD EPYC).", "LAK bands of the doped cell in VASP (128 atoms): 2,818 s on 32 vCPUs (AMD EPYC).", "LAK bands of the undoped cell in VASP (128 atoms): 1,753 s on 32 vCPUs (AMD EPYC).", "LAK bands of the undoped cell with carriers in a uniform background in VASP (128 atoms): 1,421 s on 32 vCPUs (AMD EPYC).", "HSE06 bands of the doped cell in VASP (128 atoms): 8,615 s on 32 vCPUs (AMD EPYC).", "HSE06 bands of the undoped cell in VASP (128 atoms): 10,345 s on 32 vCPUs (AMD EPYC).", "HSE06 bands of the undoped cell with carriers in a uniform background in VASP (128 atoms): 11,000 s on 32 vCPUs (AMD EPYC)."]}